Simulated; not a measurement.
{"formula": "CsRbTl2Br8", "space_group": "I-4", "property": "relaxed structure and formation energy", "method": {"name": "r²SCAN+rVV10", "program": "dft"}, "notes": ["A learned potential took the relaxation's first steps, and DFT finished it. No distortion of lower symmetry was looked for, except any that an order of spins or orbitals brings, so the crystal may be unstable against one.", "The values with spin–orbit coupling rest on a further run, with no atom moved. All the others leave it out.", "The hull is built from a list of measured and predicted phases of these elements, in the same method. Most of those were relaxed by a learned potential and then loosely by DFT, which in a few left the potential's cell as it was.", "Without spin–orbit coupling, which lowers free atoms of Tl, Pb, Bi and Po, the cohesive energy is too high.", "A label such as Tl1 counts that element's sites, in the structure's order.", "The formation energy is relative to bcc Cs, bcc Rb, hcp Tl and solid Br₂.", "Our list of phases has no other structure of this formula, so none was compared.", "The gap of a halide in r²SCAN+rVV10 is typically 25 to 35% too narrow, by our tests."], "structure": {"cell": {"a": 7.505, "c": 16.56}, "sites": [["Cs", "2a", 0, 0, 0], ["Rb", "2c", 0, 0.5, 0.25], ["Tl", "2b", 0, 0, 0.5], ["Tl", "2d", 0, 0.5, 0.75], ["Br", "8g", 0.1566, 0.238, 0.4107], ["Br", "8g", 0.1687, 0.7368, 0.8352]], "relaxed_in": "r²SCAN+rVV10", "before_relaxation": {"source": "a calculated one from the Alexandria database", "space_group": "I-4", "cell": {"a": 7.656, "c": 17.98}, "sites": [["Cs", "2a", 0, 0, 0], ["Rb", "2c", 0, 0.5, 0.25], ["Tl", "2b", 0, 0, 0.5], ["Tl", "2d", 0, 0.5, 0.75], ["Br", "8g", 0.14, 0.2454, 0.4167], ["Br", "8g", 0.1516, 0.7443, 0.8302]]}}, "values": {"formation_energy_eV_per_atom": -1.084, "energy_above_hull_meV_per_atom": 23, "cohesive_energy_eV_per_atom": 2.6, "band_gap_eV": 2.22, "gap_is_direct": true, "least_direct_gap_eV": 2.22, "density_g_per_cm3": 4.51, "volume_Å3_per_atom": 38.86, "magnetic_order": "none", "formation_energy_with_spin_orbit_eV_per_atom": -1.076, "band_gap_with_spin_orbit_eV": 2.13, "least_direct_gap_with_spin_orbit_eV": 2.13, "dimensions_of_bonding": 3, "is_polar": false, "nearest_neighbours_Å": {"Tl–Br": 2.6, "Rb–Br": 3.47, "Cs–Br": 3.56}, "neighbours": {"Cs": "8 Br (4 at 3.56 and 4 at 3.60 Å) [CsBr₈ triangular dodecahedron]", "Rb": "8 Br (4 at 3.47 and 4 at 3.51 Å) [RbBr₈ triangular dodecahedron]", "Tl1": "4 Br at 2.60 Å [TlBr₄ tetrahedron]", "Tl2": "4 Br at 2.60 Å [TlBr₄ tetrahedron, angles 107 to 114°]", "Br1": "1 Tl at 2.60 Å, 1 Rb at 3.51 Å and 1 Cs at 3.56 Å", "Br2": "1 Tl at 2.60 Å, 1 Rb at 3.47 Å and 1 Cs at 3.60 Å"}, "lowest_mixture_of_other_formulas": [{"formula": "Cs3Tl2Br9", "space_group": "R-3c", "share_of_atoms": 0.389, "formation_energy_eV_per_atom": -1.289, "structure_is_by_analogy": true}, {"formula": "Rb3Tl2Br9", "space_group": "P2_1/c", "share_of_atoms": 0.389, "formation_energy_eV_per_atom": -1.229, "structure_is_by_analogy": true}, {"formula": "TlBr3", "space_group": "C2/m", "share_of_atoms": 0.222, "formation_energy_eV_per_atom": -0.577, "structure_is_by_analogy": true}], "energy_above_that_mixture_meV_per_atom": 23}, "notes_on_the_results": {"notes": ["No moments survive from a start with parallel spins.", "The band gap is direct, at Γ."], "on_the_method": {"known_error": "On compounds with a large volume per atom in our tests, it missed measured formation enthalpies by 0.06 eV per atom and volumes by 1.7% on average. Its competing phases and elements may have used any of our builds. Put on one zero, their energies agreed within 0.13 meV per atom in nine of ten, but about one magnetic run in fifty ended in another state."}}, "run_times": {"relaxation_and_ground_state": ["The learned potential PET-MAD, first guess at the structure, which DFT may not use (12 atoms): 18 s on 4 vCPUs (AMD EPYC).", "r²SCAN+rVV10 single point, 2 runs (12 atoms): 8 s (16 k-points) and 20 s (3×3×3 k-mesh, spin-polarised) on 4 vCPUs (Intel Xeon).", "r²SCAN+rVV10 relaxation, 2 runs (12 atoms): 4 s (75 k-points, 2 steps) and 5 s (3×3×3 k-mesh, 6 steps) on 16 vCPUs (AMD EPYC).", "r²SCAN+rVV10 single point with band energies (12 atoms, 3×3×3 k-mesh, bands at 24 k-points): 6 s on 16 vCPUs (Intel Xeon).", "r²SCAN+rVV10 single point with band energies (12 atoms, 3×3×3 k-mesh, bands at 3 k-points): 9 s on 4 vCPUs (Intel Xeon).", "r²SCAN+rVV10+SOC single point with band energies (12 atoms, 16 k-points, bands at 8 k-points): 10 s on 16 vCPUs (Intel Xeon).", "Together these used 10 vCPU-minutes."]}}